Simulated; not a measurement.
{"formula": "Zr3RuB7", "space_group": "Cmcm", "property": "Bader charges", "method": {"name": "r²SCAN, with Bader's analysis of the density", "program": "our DFT code", "known_error": "In our tests on over 100 crystals, our DFT code's and VASP's mean charges of an element differed by 0.01 e in the median, and by about 0.3 e at most, in perchlorates, where our DFT code's match a calculation with all the electrons."}, "notes": ["Sites are numbered by element in the order of the structure's list, and are given only where an element's atoms differ by 0.05 e or more.", "A Bader charge is not an oxidation state: in a salt it's usually smaller, and in an alloy it also counts how the atoms share the space.", "Our own script averages the atoms' charges, and gives any maximum of the density on a bond between two like atoms of a non-metal or metalloid to those atoms.", "Electrons between the atoms, as in an electride, count as an atom's unless the density has a maximum there."], "structure": {"cell": {"a": 3.353, "b": 14.951, "c": 9.087}, "sites": [["Zr", "4c", 0, 0.2479, 0.25], ["Zr", "8f", 0, 0.1068, 0.5552], ["Ru", "4c", 0, 0.0502, 0.25], ["B", "4c", 0, 0.4423, 0.25], ["B", "8f", 0, 0.2734, 0.533], ["B", "8f", 0, 0.3665, 0.6507], ["B", "8f", 0, 0.4837, 0.5922]], "relaxed_in": "r²SCAN", "starting_structure": "a calculated one from the Alexandria database"}, "values": {"mean_charges_e": {"Zr": 1.65, "Ru": -0.04, "B": -0.7}, "charges_of_unlike_sites_e": {"Zr1": 1.58, "Zr2": 1.68, "B1": -0.96, "B2": -0.85, "B3": -0.56, "B4": -0.56}, "mean_basin_volumes_Å3": {"Zr": 12.5, "Ru": 13.1, "B": 9.1}}, "ground_state": {"method": "r²SCAN", "program": "our DFT code", "energy_above_hull_meV_per_atom": 72, "magnetic_order": "none"}, "run_times": {"this_property": ["Our DFT code, r²SCAN single point with Bader charges (22 atoms, 450 k-points): 15 s on 16 vCPUs (AMD EPYC)."]}}